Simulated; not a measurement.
{"subject": "A step of wet etching: the Hf–N bond of HfF₃–NH₂, attacked in water by H₂O₂, keeping its O–O bond, with 3 further water molecules", "context": "The cluster is a free molecule that stands for one site of the oxidised surface of a nitride of Hf, with no lattice to hold it. A metal starts with at most four neighbours here, fewer than it has in many solids, and so may react far more easily than its film. Its levels include its uptake of water, which is taken to be fast, so they aren't like for like with a nonmetal's. It can take up only the case's own few waters, which it shares with any second metal, so it may still have too few. The etchant is met in peroxide baths. Clusters and etchants are crossed systematically, so this needn't be a workable etch, and one step's rate isn't a film's etch rate.", "cluster_smiles": "[F][Hf:1]([F])([F])[NH2:2]", "etchant_smiles": "[OH:3]O", "numbered_atoms": "1 is the centre, 2 leaves it, and 3 or an atom like it attacks. Protons on N, O, S and halogens are free to move, so the names are of the starting forms.", "total_charge": 0, "method": {"search": "A learned potential (OrbMol-v2), with a correction for the solvent that we fitted to DFT, searched at random for the complexes, intermediates and saddles, with protons passing directly or by way of the other molecules. It kept only paths on which the named etchant breaks the named bond, though a water may bind the centre too, and which leave the cluster's other bonds whole. So an attack by another of the molecules, on another bond or on a capping group may be faster. Most of that search ran on a quicker network that we taught to copy the potential, which then refined the lowest. A second search tried more of the waters on each metal, and other ways of sharing them and their protons, at the minima and saddles of the likelier paths, and a third did so again at those that then seemed to decide the barrier. DFT converged those that seemed clearly lower, and ωB97M-V chose among them. B3LYP-D4 binds each of a metal's ligands about 10 kJ/mol more weakly than ωB97M-V. That, and its liking for H₃O⁺, were then allowed for in choosing those forms, the paths and the side wells. All structures are closed shells, so no path by way of radicals, or of the solid's own electrons and holes, was searched.", "structures_and_vibrations": "B3LYP-D4 in PySCF, in a C-PCM continuum of water with SMD's radii (but at least 2 Å for metals), then converged the lowest candidates, followed each saddle downhill to both its ends by relaxations in short steps, and gave the vibrations, by differences of its forces. Its basis is def2-SVP on H to F, and def2-TZVP on heavier atoms without the main groups' f functions, with diffuse functions on N, chalcogens and halogens. Every structure, vibration and energy here is from DFT or beyond. ", "energies": "Final energies are single points by PySCF, in the def2-TZVPD basis with density fitting, in SMD's continuum of water at 25 °C, with SMD18's radii for Br and I and at least 2 Å for each metal. Elements past Kr have def2's scalar-relativistic core potentials, and there is no other relativity, no spin–orbit coupling and no counterpoise correction. The second continuum is C-PCM, with 1.2 times the van der Waals radii (1.32 Å for H, and at least 2.4 Å for metals) and no surface tensions. The values in a vacuum are on the same structures. There most ions with two or more negative charges don't bind their last electrons, which only the basis holds in. CCSD(T) is a composite estimate of its basis limit in a vacuum, with ωB97M-V's solvation energy added: Hartree–Fock in quadruple zeta, MP2's correlation extrapolated from triple and quadruple zeta (both by PySCF), and Psi4's DLPNO-CCSD(T) less its local MP2 in triple zeta, with its normal cut-offs, but for a tight one on pairs and looser ones on triples. The bases are jun-cc-pV(n+d)Z for H, B to F and Al to Cl, cc-pwCVnZ for the d block, and aug-cc-pwCVnZ less its highest diffuse shell for the heavier p block, with core potentials from Cu on. The d block's outer cores and the heavier p block's d shells are correlated, and other cores are frozen. On 14 small reactions of ours, the local approximation was 0.014 eV (0.6% of their mean size) from canonical CCSD(T) on average, and at most 0.04 eV (3%), and bound every complex a little too weakly.", "charges_and_bond_orders": "Charges, Wiberg's bond orders (both in intrinsic atomic orbitals) and frontier levels are ωB97M-V's in SMD. Atoms are numbered by their lines in that point's own structure, and angles are in degrees.", "free_energies": "A free energy adds to each method's energy the zero-point and thermal terms of a rigid rotor and harmonic oscillator, with Grimme's free-rotor entropy for soft modes, at 1 mol/L. Each state is the lowest arrangement that was found for it, with no symmetry number or entropy of conformers, so values are for one bond. Changes of conformer and of hydrogen bonds, the moves of protons away from an intermediate's centre or within the reactants' and products' complexes, and a metal's uptake of water are all taken to be fast.", "barriers_and_rates": "The barrier is the largest rise in free energy along the path, from the separate reactants, their complex, or any intermediate that is reached before that rise's top. B3LYP-D4, with estimated thermal terms, judges which minima off the path are so reached. But where such a minimum seemed deep enough to raise the barrier, and its way in lay within about 30 kJ/mol of that top, ωB97M-V at 25 °C settles it for all methods. Every method's barrier is along the path that is lowest by ωB97M-V, which needn't be its own lowest. Rates are Eyring's, with no tunnelling or recrossing. The continuum is that of pure water at 25 °C at every temperature, which is a rough stand-in for a hot or concentrated bath, and its own entropy is counted in the energy. Bringing molecules together costs a gas's entropy here, so a barrier from the separate reactants probably grows too fast with temperature, by roughly 15 kJ/mol in 100 K, and these rates give no reliable activation energy."}, "known_errors": "These calculations missed their check against measurements, in every method. On 31 measured rates of molecules in water, ωB97M-V's barriers are 13 kJ/mol (17%) off on average, which is over a hundredfold in rate. It orders 49 of 53 clearly different pairs of molecules' rates rightly, but its differences are about as far off as the measured ones are large. Against 19 etch rates of Si, Ge and their compounds, each taken as one site's barrier, it's 27 kJ/mol (30%) off, and orders only 16 of 21 clear pairs rightly, so it doesn't predict selectivities. Its 22 activation energies are 30 kJ/mol (51%) too low on average. No molecule tested an oxidation, fluoride's attack on Si, or any bond of Si or Ge but Si–O, and nothing tested HfO₂, ZrO₂, a low-k film or any III–V compound but AlN. For metals, ωB97M-V's barriers are 15 kJ/mol (29%) too low on average for eight exchanges on dissolved Al and Ga. Against nine etch rates of metals' oxides they are 44 (54%) too low, and order only 8 of 14 clear pairs rightly. In our own tests, three new searches in place of the one, with an earlier and less thorough way of following them up, moved 102 barriers by 4 kJ/mol (6%) on average, 13 of them by over 10, and by at most 26. Converging and vibrating the structures again in a triple-zeta basis on every atom moved 21 smaller cases' barriers by 1.2 kJ/mol (1.4%) on average, and by at most 4. The forces leave out the grid's response. Adding it, on a finer grid, moved 34 structures' free energies by 0.3 kJ/mol on average (0.4% of a typical barrier), and by at most 3.", "separate_reactants": {"about": "The zero of every level is the cluster alone at 1 mol/L, and the etchant together with its waters at 1 mol/L, each in the continuum. Its metal has taken up no more water there, so the other levels include any that it then binds.", "cluster": {"centre": "Hf2", "centre's_charge": 2.04, "centre's_neighbours": [{"atoms": "Hf2–N1", "group": "NH₂, which leaves", "length_ang": 2.023, "bond_order": 1.01, "charge": -1.0, "hydrogen_bonds_accepted": 0}, {"atoms": "Hf2–F3", "group": "F", "length_ang": 1.959, "bond_order": 0.73, "charge": -0.57, "hydrogen_bonds_accepted": 0, "angle_from_the_leaving_atom": 108}, {"atoms": "Hf2–F4", "group": "F", "length_ang": 1.95, "bond_order": 0.76, "charge": -0.55, "hydrogen_bonds_accepted": 0, "angle_from_the_leaving_atom": 107}, {"atoms": "Hf2–F5", "group": "F", "length_ang": 1.953, "bond_order": 0.75, "charge": -0.56, "hydrogen_bonds_accepted": 0, "angle_from_the_leaving_atom": 106}], "highest_filled_eV": -9.824, "lowest_empty_eV": 0.682}, "etchant_with_its_waters": {"molecules": "H₂O₂ + 3 H₂O", "highest_filled_eV": -10.452}}, "mechanism": "binding first: the metal takes a new group, beside its waters or in place of one, and the bond breaks afterwards", "lowest_path_found": [{"point": "the reactants' complex", "molecules": "HfH₆NO₂F₃ + H₂O₂ + H₂O", "free_energy_at_25_C_kJ_per_mol": {"ωB97M-V": -151.4, "PBE0-D3(BJ)": -136.5, "r²SCAN-D4": -151.9, "LC-ωPBE-D3(BJ)": -149.2, "ωB97M-V in C-PCM": -183.4}, "energy_without_thermal_terms_by_ωB97M-V_kJ_per_mol": -218.5, "centre": "Hf2", "centre's_charge": 1.8, "centre's_neighbours": [{"atoms": "Hf2–N5", "group": "NH₃, which leaves", "length_ang": 2.355, "bond_order": 0.36, "charge": -0.81, "hydrogen_bonds_accepted": 0}, {"atoms": "Hf2–F1", "group": "F", "length_ang": 1.995, "bond_order": 0.66, "charge": -0.6, "hydrogen_bonds_accepted": 0, "angle_from_the_leaving_atom": 85}, {"atoms": "Hf2–F3", "group": "F", "length_ang": 2.032, "bond_order": 0.57, "charge": -0.58, "hydrogen_bonds_accepted": 1, "angle_from_the_leaving_atom": 83}, {"atoms": "Hf2–F4", "group": "F", "length_ang": 2.018, "bond_order": 0.62, "charge": -0.56, "hydrogen_bonds_accepted": 1, "angle_from_the_leaving_atom": 170}, {"atoms": "Hf2–O8", "group": "OH₂", "length_ang": 2.287, "bond_order": 0.33, "charge": -0.72, "hydrogen_bonds_accepted": 0, "angle_from_the_leaving_atom": 82}, {"atoms": "Hf2–O9", "group": "OH", "length_ang": 1.944, "bond_order": 1.0, "charge": -0.8, "hydrogen_bonds_accepted": 0, "angle_from_the_leaving_atom": 91}]}, {"point": "saddle 1", "what": "Between the two ends of its descents, Hf2–O6 forms.", "unstable_mode_per_cm": "84i", "that_mode_mostly_changes": ["Hf2–O6"], "free_energy_at_25_C_kJ_per_mol": {"ωB97M-V": -128.4, "PBE0-D3(BJ)": -109.9, "r²SCAN-D4": -130.4, "LC-ωPBE-D3(BJ)": -123.8, "ωB97M-V in C-PCM": -159.4}, "energy_without_thermal_terms_by_ωB97M-V_kJ_per_mol": -197.1, "centre": "Hf2", "centre's_charge": 1.84, "centre's_neighbours": [{"atoms": "Hf2–N5", "group": "NH₃, which leaves", "length_ang": 2.375, "bond_order": 0.36, "charge": -0.8, "hydrogen_bonds_accepted": 0}, {"atoms": "Hf2–F1", "group": "F", "length_ang": 1.985, "bond_order": 0.7, "charge": -0.57, "hydrogen_bonds_accepted": 0, "angle_from_the_leaving_atom": 145}, {"atoms": "Hf2–F3", "group": "F", "length_ang": 1.996, "bond_order": 0.65, "charge": -0.6, "hydrogen_bonds_accepted": 0, "angle_from_the_leaving_atom": 79}, {"atoms": "Hf2–F4", "group": "F", "length_ang": 2.027, "bond_order": 0.58, "charge": -0.59, "hydrogen_bonds_accepted": 1, "angle_from_the_leaving_atom": 82}, {"atoms": "Hf2–O6", "group": "OH(O)", "length_ang": 2.965, "bond_order": 0.11, "charge": -0.43, "hydrogen_bonds_accepted": 0, "angle_from_the_leaving_atom": 62}, {"atoms": "Hf2–O8", "group": "OH", "length_ang": 2.028, "bond_order": 0.77, "charge": -0.82, "hydrogen_bonds_accepted": 1, "angle_from_the_leaving_atom": 127}, {"atoms": "Hf2–O9", "group": "OH₂", "length_ang": 2.345, "bond_order": 0.31, "charge": -0.69, "hydrogen_bonds_accepted": 0, "angle_from_the_leaving_atom": 73}]}, {"point": "intermediate 1", "what": "an intermediate with the bond whole, and a new group other than water on the metal", "molecules": "HfH₆NO₃F₃ + 2 H₂O", "free_energy_at_25_C_kJ_per_mol": {"ωB97M-V": -136.8, "PBE0-D3(BJ)": -125.1, "r²SCAN-D4": -141.8, "LC-ωPBE-D3(BJ)": -135.9, "ωB97M-V in C-PCM": -169.5}, "energy_without_thermal_terms_by_ωB97M-V_kJ_per_mol": -199.8, "centre": "Hf2", "centre's_charge": 1.86, "centre's_neighbours": [{"atoms": "Hf2–N5", "group": "NH₃, which leaves", "length_ang": 2.388, "bond_order": 0.34, "charge": -0.81, "hydrogen_bonds_accepted": 0}, {"atoms": "Hf2–F1", "group": "F", "length_ang": 1.983, "bond_order": 0.68, "charge": -0.58, "hydrogen_bonds_accepted": 0, "angle_from_the_leaving_atom": 86}, {"atoms": "Hf2–F3", "group": "F", "length_ang": 2.019, "bond_order": 0.6, "charge": -0.59, "hydrogen_bonds_accepted": 1, "angle_from_the_leaving_atom": 83}, {"atoms": "Hf2–F4", "group": "F", "length_ang": 1.97, "bond_order": 0.72, "charge": -0.56, "hydrogen_bonds_accepted": 0, "angle_from_the_leaving_atom": 84}, {"atoms": "Hf2–O6", "group": "OH(O)", "length_ang": 2.333, "bond_order": 0.31, "charge": -0.39, "hydrogen_bonds_accepted": 0, "angle_from_the_leaving_atom": 80}, {"atoms": "Hf2–O10", "group": "OH", "length_ang": 2.016, "bond_order": 0.8, "charge": -0.82, "hydrogen_bonds_accepted": 1, "angle_from_the_leaving_atom": 176}]}, {"point": "saddle 2", "what": "Between the two ends of its descents, H13 moves from O6 to O8, H16 moves from O8 to O9 and H20 moves from O9 to O10.", "unstable_mode_per_cm": "632i", "that_mode_mostly_changes": ["O8–H16", "O9–H16"], "free_energy_at_25_C_kJ_per_mol": {"PBE0-D3(BJ)": -115.8, "r²SCAN-D4": -136.8, "LC-ωPBE-D3(BJ)": -124.7, "ωB97M-V in C-PCM": -150.4}, "energy_without_thermal_terms_by_ωB97M-V_kJ_per_mol": -177.5, "centre": "Hf2", "centre's_charge": 1.83, "centre's_neighbours": [{"atoms": "Hf2–N5", "group": "NH₃, which leaves", "length_ang": 2.386, "bond_order": 0.34, "charge": -0.8, "hydrogen_bonds_accepted": 0}, {"atoms": "Hf2–F1", "group": "F", "length_ang": 2.0, "bond_order": 0.66, "charge": -0.59, "hydrogen_bonds_accepted": 0, "angle_from_the_leaving_atom": 82}, {"atoms": "Hf2–F3", "group": "F", "length_ang": 1.997, "bond_order": 0.66, "charge": -0.59, "hydrogen_bonds_accepted": 0, "angle_from_the_leaving_atom": 85}, {"atoms": "Hf2–F4", "group": "F", "length_ang": 2.029, "bond_order": 0.59, "charge": -0.6, "hydrogen_bonds_accepted": 1, "angle_from_the_leaving_atom": 84}, {"atoms": "Hf2–O6", "group": "O(O)", "length_ang": 2.153, "bond_order": 0.53, "charge": -0.51, "hydrogen_bonds_accepted": 1, "angle_from_the_leaving_atom": 86}, {"atoms": "Hf2–O10", "group": "OH", "length_ang": 2.056, "bond_order": 0.7, "charge": -0.82, "hydrogen_bonds_accepted": 1, "angle_from_the_leaving_atom": 177}], "other_changing_bonds": [{"atoms": "O6–H13", "length_ang": 1.518, "bond_order": 0.19}, {"atoms": "O8–H13", "length_ang": 1.032, "bond_order": 0.65}, {"atoms": "O8–H16", "length_ang": 1.214, "bond_order": 0.41}, {"atoms": "O9–H16", "length_ang": 1.205, "bond_order": 0.42}, {"atoms": "O9–H20", "length_ang": 1.033, "bond_order": 0.64}, {"atoms": "O10–H20", "length_ang": 1.516, "bond_order": 0.19}]}, {"point": "intermediate 2", "what": "an intermediate with the bond whole, and a new group other than water on the metal", "molecules": "HfH₆NO₃F₃ + 2 H₂O", "free_energy_at_25_C_kJ_per_mol": {"ωB97M-V": -164.5, "PBE0-D3(BJ)": -148.5, "r²SCAN-D4": -170.4, "LC-ωPBE-D3(BJ)": -160.1, "ωB97M-V in C-PCM": -196.6}, "energy_without_thermal_terms_by_ωB97M-V_kJ_per_mol": -233.6, "centre": "Hf2", "centre's_charge": 1.8, "centre's_neighbours": [{"atoms": "Hf2–N5", "group": "NH₃, which leaves", "length_ang": 2.371, "bond_order": 0.36, "charge": -0.79, "hydrogen_bonds_accepted": 0}, {"atoms": "Hf2–F1", "group": "F", "length_ang": 2.005, "bond_order": 0.65, "charge": -0.6, "hydrogen_bonds_accepted": 0, "angle_from_the_leaving_atom": 78}, {"atoms": "Hf2–F3", "group": "F", "length_ang": 2.004, "bond_order": 0.64, "charge": -0.61, "hydrogen_bonds_accepted": 0, "angle_from_the_leaving_atom": 84}, {"atoms": "Hf2–F4", "group": "F", "length_ang": 2.003, "bond_order": 0.64, "charge": -0.61, "hydrogen_bonds_accepted": 0, "angle_from_the_leaving_atom": 85}, {"atoms": "Hf2–O6", "group": "OH(O)", "length_ang": 2.242, "bond_order": 0.34, "charge": -0.41, "hydrogen_bonds_accepted": 0, "angle_from_the_leaving_atom": 159}, {"atoms": "Hf2–O7", "group": "O(O)", "length_ang": 2.089, "bond_order": 0.59, "charge": -0.53, "hydrogen_bonds_accepted": 0, "angle_from_the_leaving_atom": 161}, {"atoms": "Hf2–O8", "group": "OH₂", "length_ang": 2.29, "bond_order": 0.33, "charge": -0.72, "hydrogen_bonds_accepted": 0, "angle_from_the_leaving_atom": 78}]}, {"point": "saddle 3", "what": "Between the two ends of its descents, Hf2–O7 goes from 2.42 to 2.08 Å, Hf2–N5 breaks and H14 moves from O7 to N5.", "unstable_mode_per_cm": "189i", "that_mode_mostly_changes": ["N5–H14", "Hf2–N5"], "free_energy_at_25_C_kJ_per_mol": {"ωB97M-V": -122.2, "PBE0-D3(BJ)": -96.9, "r²SCAN-D4": -125.5, "LC-ωPBE-D3(BJ)": -110.2, "ωB97M-V in C-PCM": -153.4}, "energy_without_thermal_terms_by_ωB97M-V_kJ_per_mol": -196.6, "centre": "Hf2", "centre's_charge": 1.79, "centre's_neighbours": [{"atoms": "Hf2–N5", "group": "NH₃, which leaves", "length_ang": 2.891, "bond_order": 0.15, "charge": -0.83, "hydrogen_bonds_accepted": 1}, {"atoms": "Hf2–F1", "group": "F", "length_ang": 2.01, "bond_order": 0.63, "charge": -0.61, "hydrogen_bonds_accepted": 0, "angle_from_the_leaving_atom": 142}, {"atoms": "Hf2–F3", "group": "F", "length_ang": 2.01, "bond_order": 0.62, "charge": -0.61, "hydrogen_bonds_accepted": 0, "angle_from_the_leaving_atom": 66}, {"atoms": "Hf2–F4", "group": "F", "length_ang": 2.002, "bond_order": 0.64, "charge": -0.6, "hydrogen_bonds_accepted": 0, "angle_from_the_leaving_atom": 72}, {"atoms": "Hf2–O6", "group": "O(O)", "length_ang": 2.085, "bond_order": 0.58, "charge": -0.53, "hydrogen_bonds_accepted": 0, "angle_from_the_leaving_atom": 72}, {"atoms": "Hf2–O7", "group": "OH(O)", "length_ang": 2.303, "bond_order": 0.29, "charge": -0.39, "hydrogen_bonds_accepted": 0, "angle_from_the_leaving_atom": 63}, {"atoms": "Hf2–O9", "group": "OH₂", "length_ang": 2.317, "bond_order": 0.32, "charge": -0.71, "hydrogen_bonds_accepted": 0, "angle_from_the_leaving_atom": 124}, {"atoms": "Hf2–O10", "group": "OH₂", "length_ang": 2.315, "bond_order": 0.34, "charge": -0.7, "hydrogen_bonds_accepted": 0, "angle_from_the_leaving_atom": 131}], "other_changing_bonds": [{"atoms": "N5–H14", "length_ang": 1.973, "bond_order": 0.06}]}, {"point": "the products' complex", "molecules": "HfH₄O₄F₃⁻ + NH₄⁺ + H₂O", "free_energy_at_25_C_kJ_per_mol": {"ωB97M-V": -166.7, "PBE0-D3(BJ)": -151.1, "r²SCAN-D4": -178.6, "LC-ωPBE-D3(BJ)": -162.6, "ωB97M-V in C-PCM": -190.7}, "energy_without_thermal_terms_by_ωB97M-V_kJ_per_mol": -237.6, "centre": "Hf2", "centre's_charge": 1.76, "centre's_neighbours": [{"atoms": "Hf2–N5", "group": "NH₄, which leaves", "length_ang": 3.906, "bond_order": 0, "charge": -0.62, "hydrogen_bonds_accepted": 0}, {"atoms": "Hf2–F1", "group": "F", "length_ang": 2.029, "bond_order": 0.6, "charge": -0.62, "hydrogen_bonds_accepted": 0}, {"atoms": "Hf2–F3", "group": "F", "length_ang": 2.022, "bond_order": 0.61, "charge": -0.62, "hydrogen_bonds_accepted": 0}, {"atoms": "Hf2–F4", "group": "F", "length_ang": 2.024, "bond_order": 0.6, "charge": -0.63, "hydrogen_bonds_accepted": 0}, {"atoms": "Hf2–O6", "group": "O(O)", "length_ang": 2.096, "bond_order": 0.54, "charge": -0.55, "hydrogen_bonds_accepted": 1}, {"atoms": "Hf2–O7", "group": "O(O)", "length_ang": 2.058, "bond_order": 0.65, "charge": -0.58, "hydrogen_bonds_accepted": 0}, {"atoms": "Hf2–O9", "group": "OH₂", "length_ang": 2.31, "bond_order": 0.32, "charge": -0.71, "hydrogen_bonds_accepted": 0}, {"atoms": "Hf2–O10", "group": "OH₂", "length_ang": 2.344, "bond_order": 0.31, "charge": -0.71, "hydrogen_bonds_accepted": 0}]}], "barrier": {"at_25_C_kJ_per_mol": {"ωB97M-V": 42.3, "PBE0-D3(BJ)": 51.6, "r²SCAN-D4": 44.9, "LC-ωPBE-D3(BJ)": 49.9, "ωB97M-V in C-PCM": 43.2}, "range_over_the_methods_kJ_per_mol": 9.3, "that_range_as_percent_of_ωB97M-V's_barrier": 22, "by_ωB97M-V_it_runs": "from intermediate 2 to saddle 3", "its_parts_by_ωB97M-V_kJ_per_mol": {"energy_in_a_vacuum": 23.9, "the_continuum": 13.1, "zero_point_energy": 1.6, "thermal_enthalpy": -2.1, "minus_T_times_entropy": 5.7}, "the_same_rise_by_the_structures'_B3LYP-D4_kJ_per_mol": 56.9}, "rates": [{"celsius": 25, "barrier_by_ωB97M-V_kJ_per_mol": 42.3, "log10_of_the_rate_per_second_with_1_mol_per_L_of_etchant": {"ωB97M-V": 5.4, "PBE0-D3(BJ)": 3.8, "r²SCAN-D4": 4.9, "LC-ωPBE-D3(BJ)": 4.1, "ωB97M-V in C-PCM": 5.2}}, {"celsius": 80, "barrier_by_ωB97M-V_kJ_per_mol": 43.0, "log10_of_the_rate_per_second_with_1_mol_per_L_of_etchant": {"ωB97M-V": 6.5, "PBE0-D3(BJ)": 5.1, "r²SCAN-D4": 6.1, "LC-ωPBE-D3(BJ)": 5.4, "ωB97M-V in C-PCM": 6.4}}], "net_reaction": {"about": "That bond's reaction with the neutral reagent, between separate molecules in the continuum with no explicit water, each at 1 mol/L but for water, which is pure. Against eight measured equilibria, ωB97M-V's net reactions are 28 kJ/mol (109%) too favourable for the four in which HF replaces a borate's OH, and 6 (47%) off on average for the rest.", "smiles": "OO + [NH2][Hf]([F])([F])[F] >> N + O[O][Hf]([F])([F])[F]", "free_energy_at_25_C_kJ_per_mol": {"ωB97M-V": -71.0, "PBE0-D3(BJ)": -65.5, "r²SCAN-D4": -78.3, "LC-ωPBE-D3(BJ)": -67.2, "CCSD(T)": -78.4, "ωB97M-V in C-PCM": -70.3}, "energy_without_thermal_terms_by_ωB97M-V_kJ_per_mol": -79.5}, "other_saddles_or_held_points": {"about": "These are the structures' own B3LYP-D4 energies, with no thermal terms, above the reactants' complex. None is on the paths above.", "list": [{"between": ["the products' complex", "intermediate 1"], "is_a_saddle": true, "energy_kJ_per_mol": 65.2, "changing_bonds_ang": ["Hf–N 3.23"]}]}, "starts_in_the_search": 7751, "series": ["MF₃–NH₂, in which what changes is the element M", "HfF₃–NH₂ with each etchant"], "structures_ang": {"the separate cluster": ["N -0.289 0.734 0.953", "Hf 0.154 -0.450 -0.626", "F 2.086 -0.776 -0.618", "F -0.419 0.489 -2.238", "F -0.733 -2.159 -0.303", "H -0.508 1.731 0.903", "H -0.292 0.431 1.929"], "the reactants' complex": ["F 1.932 -1.530 1.329", "Hf 1.061 0.155 0.712", "F 0.086 1.433 -0.532", "F -0.512 0.039 1.971", "N 2.641 0.107 -1.034", "O -2.452 -0.414 -1.286", "O -2.255 0.936 -1.753", "O -0.016 -1.332 -0.653", "O 2.142 1.448 1.680", "O -3.128 0.001 1.240", "H 2.362 -0.511 -1.802", "H 3.560 -0.218 -0.717", "H -2.811 -0.283 -0.355", "H -1.385 1.184 -1.352", "H -0.937 -1.093 -0.952", "H -0.019 -2.274 -0.424", "H 2.787 1.034 -1.445", "H 2.753 2.065 2.092", "H -2.219 -0.010 1.614", "H -3.591 -0.735 1.669"], "saddle 1": ["F -0.722 -1.767 2.428", "Hf -0.318 -0.893 0.693", "F -0.813 -2.448 -0.456", "F 0.008 1.013 1.302", "N -1.261 0.219 -1.182", "O 1.522 -0.032 -1.467", "O 2.824 -0.571 -1.169", "O 1.620 -1.440 0.925", "O -2.571 -0.475 1.192", "O 1.587 2.425 -0.399", "H -2.220 -0.086 -1.371", "H -1.290 1.239 -1.087", "H 1.602 0.921 -1.177", "H 0.974 2.119 0.303", "H 1.956 -1.997 1.641", "H 2.609 -1.015 -0.294", "H -0.725 0.021 -2.031", "H -2.824 -0.659 2.112", "H -3.054 0.326 0.931", "H 1.098 3.102 -0.891"], "intermediate 1": ["F 1.086 1.563 -0.446", "Hf -0.234 0.317 -1.246", "F -1.039 -1.501 -1.594", "F -0.662 1.194 -2.958", "N 1.606 -0.609 -2.454", "O 0.719 -1.000 0.428", "O 0.348 -2.390 0.493", "O 0.439 -0.123 2.793", "O -1.256 1.911 2.344", "O -1.785 0.986 -0.145", "H 2.135 -1.290 -1.900", "H 2.277 0.105 -2.754", "H 0.587 -0.664 1.401", "H 1.306 -1.099 -3.303", "H -0.006 -0.759 3.375", "H -0.186 0.652 2.712", "H -0.808 2.767 2.270", "H -0.333 -2.435 -0.216", "H -2.715 0.725 -0.212", "H -1.479 1.650 1.411"], "saddle 2": ["F 1.981 -2.113 -1.225", "Hf 0.855 -0.770 -0.263", "F -0.895 -1.729 -0.199", "F 2.468 0.316 0.320", "N 1.431 -2.128 1.613", "O -0.108 0.536 1.153", "O 0.660 1.529 1.873", "O -2.180 1.757 0.315", "O -1.852 1.482 -2.063", "O 0.404 0.313 -1.952", "H 2.445 -2.229 1.722", "H 1.052 -3.077 1.543", "H -1.369 1.255 0.707", "H 1.081 -1.741 2.495", "H -2.977 1.300 0.631", "H -2.081 1.617 -0.887", "H -2.506 0.874 -2.446", "H 1.556 1.409 1.490", "H 0.973 0.398 -2.730", "H -0.939 1.001 -2.096"], "intermediate 2": ["F 0.132 1.735 -2.852", "Hf -0.163 0.387 -1.397", "F -1.459 -0.768 -2.398", "F 0.649 1.471 0.078", "N -2.032 1.820 -1.124", "O 1.157 -1.405 -1.127", "O 1.629 -0.416 -2.110", "O -1.195 -0.549 0.420", "O 2.635 -1.241 1.001", "O 0.406 -0.796 2.585", "H -2.673 1.516 -0.386", "H -2.584 1.888 -1.984", "H -1.651 -1.394 0.279", "H -1.747 2.775 -0.889", "H -0.640 -0.662 1.239", "H 0.192 -1.529 3.185", "H 3.225 -0.471 1.006", "H 1.789 -1.319 -0.332", "H 1.934 -1.038 1.663", "H 0.398 -0.001 3.144"], "saddle 3": ["F -0.739 0.518 2.379", "Hf -0.425 0.529 0.394", "F 0.679 0.062 -1.220", "F 0.071 2.468 0.462", "N -1.345 1.772 -2.049", "O -2.347 -0.180 0.007", "O -2.622 1.218 0.353", "O 2.403 -2.274 0.569", "O -0.265 -1.761 0.704", "O 1.713 0.282 1.246", "H -0.435 2.217 -2.183", "H -1.397 1.006 -2.724", "H -2.039 2.465 -2.347", "H -2.600 1.656 -0.531", "H 2.836 -2.875 1.196", "H 2.829 -2.441 -0.288", "H 0.642 -2.140 0.598", "H -0.867 -2.317 0.184", "H 1.761 0.378 2.211", "H 2.146 -0.583 1.037"], "the products' complex": ["F -1.089 -2.061 -2.146", "Hf -0.726 -0.410 -1.024", "F -0.840 0.800 -2.639", "F -0.057 -1.495 0.548", "N -2.119 -0.261 2.623", "O -2.118 0.653 0.127", "O -2.733 -0.509 -0.578", "O 3.173 0.757 -0.616", "O 0.556 1.292 -0.130", "O 1.406 -0.916 -1.857", "H -1.334 0.125 3.158", "H -2.119 0.149 1.622", "H -2.995 -0.034 3.106", "H -2.016 -1.281 2.578", "H 3.724 1.403 -1.086", "H 3.743 0.381 0.074", "H 1.541 1.213 -0.181", "H 0.338 1.555 0.777", "H 1.499 -0.987 -2.820", "H 2.167 -0.374 -1.537"]}, "run_times": ["search by a learned potential (OrbMol-v2) plus a model of solvation, 5 runs (13 to 20 atoms): 121 to 1,414 s each on 16 vCPUs (AMD EPYC).", "convergence of saddles, with the descents to their ends, by B3LYP-D4 in C-PCM water, in PySCF, 5 runs (20 atoms): 441 to 1,094 s each on 8 vCPUs (AMD EPYC, Intel Xeon).", "relaxation of the lowest candidates by B3LYP-D4 in C-PCM water, in PySCF, 4 runs (20 atoms): 280 to 490 s each on 8 vCPUs (AMD EPYC, Intel Xeon).", "vibrations by B3LYP-D4 in C-PCM water, in PySCF, 7 runs (20 atoms): 556 to 826 s each on 16 vCPUs (AMD EPYC, Intel Xeon).", "def2-TZVPD single points in PySCF, in four functionals in SMD water, and in ωB97M-V also in C-PCM and a vacuum, 15 runs (4 to 20 atoms): 14 to 685 s each on 4 vCPUs (AMD EPYC, Intel Xeon).", "search by a learned potential (OrbMol-v2) plus a model of solvation, 4 runs (4 to 7 atoms): 14 to 141 s each on 4 vCPUs (AMD EPYC).", "relaxation of the lowest candidates by B3LYP-D4 in C-PCM water, in PySCF, 5 runs (4 to 13 atoms): 19 to 130 s each on 4 vCPUs (AMD EPYC, Intel Xeon).", "vibrations by B3LYP-D4 in C-PCM water, in PySCF, 5 runs (4 to 13 atoms): 12 to 184 s each on 4 vCPUs (AMD EPYC, Intel Xeon)."]}